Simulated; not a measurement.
{"formula": "BaGa(BO3)F2", "space_group": "P6_3/m", "property": "lattice thermal conductivity", "of": {"temperature_K": 300}, "method": {"name": "the phonons' Boltzmann equation with three-phonon, four-phonon and isotope scattering, and wave-like tunnelling between branches, on forces from r²SCAN", "program": "The DFT code, phono3py 4.13 and FourPhonon 1.3, with our own scripts for the force constants", "known_error": "In our test of r²SCAN near 300 K on 44 crystals that are bonded in three dimensions, it lay typically 13% above single crystals' measured values and 50% above polycrystals', and one in ten was off by a factor of 2."}, "notes": ["The conductivity is a mean over directions, for the perfect lattice as it is at 0 K, whether or not that survives to this temperature.", "The force constants were fitted to the forces in 84 randomly displaced supercells, with Born charges found by perturbation theory with r²SCAN.", "The strongest bonds set the cubic forces' share, which says little of a loosely held atom.", "The carriers' medians are weighted by the heat that each mode carries, and that of the free path needn't be the product of the other two. These medians follow whichever modes still carry the heat, so more scattering can raise them.", "Branches are counted from the lowest at each wavevector.", "The phonons' mesh has 405 wavevectors, and a listed mode's share of the heat is that of all its equivalent wavevectors together. The modes nearest Γ also stand for the longer waves that the mesh misses, so their shares, and those of the lowest frequencies, depend on the mesh.", "Tunnelling between branches is in the conductivity, and is left out of the shares of the heat and of the medians.", "The grains' walls are taken to scatter every phonon. The values by axis within one grain have the bulk crystal's tunnelling.", "Wavevectors q are in the reciprocal axes of the conventional cell.", "The remaining notes are on the crystal's structure and ground state.", "The gap in r²SCAN is typically 20 to 30% too narrow, by our tests."], "values": {"conductivity_W_per_m_K": 2.4, "conductivity_by_axis_W_per_m_K": {"a": 2.4, "b": 2.4, "c": 2.3}, "isotopically_pure_conductivity_W_per_m_K": 2.4, "conductivity_in_100_nm_grains_W_per_m_K": 1.9, "conductivity_by_axis_within_one_100_nm_grain_W_per_m_K": {"a": 2.0, "b": 2.0, "c": 1.8}, "frequency_below_which_heat_is_carried_in_100_nm_grains_cm-1": {"50%": 64, "90%": 249}, "percent_of_heat_by_the_lowest_three_branches_in_100_nm_grains": 55, "lattice_thermal_diffusivity_mm2_per_s": 0.98, "isochoric_heat_capacity_MJ_per_m3_K": 2.42, "heat_carriers": {"median_free_path_nm": 16, "median_speed_km_per_s": 2.5, "median_lifetime_ps": 5.7, "percent_of_heat_capacity_that_carries_half_the_heat": 0.95}, "frequency_below_which_heat_is_carried_cm-1": {"50%": 56, "90%": 156}, "percent_of_heat_by_frequency_cm-1": {"0 to 50": 42, "50 to 100": 38, "100 to 150": 9, "150 to 200": 1, "200 to 250": 2, "250 to 300": 2, "300 to 350": 3, "over 350": 3}, "percent_of_heat_by_branch": {"1": 22, "2": 20, "3": 20, "4": 5, "5": 11, "6": 4, "7 to 48": 18}, "modes_that_carry_the_most_heat": [{"branch": 3, "at": "q = (1/9, 0, 0)", "equivalent_wavevectors": 6, "frequency_cm-1": 49, "speed_km_per_s": 5.1, "lifetime_ps": 9.4, "percent_of_heat": 6.7}, {"branch": 3, "at": "q = (1/9, 0, 1/5)", "equivalent_wavevectors": 12, "frequency_cm-1": 56, "speed_km_per_s": 4.7, "lifetime_ps": 6.5, "percent_of_heat": 6.2}, {"branch": 1, "at": "q = (1/9, 0, 1/5)", "equivalent_wavevectors": 12, "frequency_cm-1": 30, "speed_km_per_s": 2.5, "lifetime_ps": 17, "percent_of_heat": 4.6}, {"branch": 1, "at": "q = (1/9, 0, 0)", "equivalent_wavevectors": 6, "frequency_cm-1": 25, "speed_km_per_s": 2.7, "lifetime_ps": 22, "percent_of_heat": 4.5}, {"branch": 2, "at": "q = (1/9, 0, 0)", "equivalent_wavevectors": 6, "frequency_cm-1": 26, "speed_km_per_s": 3.0, "lifetime_ps": 18, "percent_of_heat": 4.5}, {"branch": 3, "at": "q = (0, 0, 1/5)", "equivalent_wavevectors": 2, "frequency_cm-1": 29, "speed_km_per_s": 4.1, "lifetime_ps": 30, "percent_of_heat": 3.9}, {"branch": 2, "at": "q = (1/9, 0, 1/5)", "equivalent_wavevectors": 12, "frequency_cm-1": 32, "speed_km_per_s": 2.8, "lifetime_ps": 10, "percent_of_heat": 3.6}, {"branch": 5, "at": "q = (1/9, 0, 2/5)", "equivalent_wavevectors": 12, "frequency_cm-1": 73, "speed_km_per_s": 3.9, "lifetime_ps": 5.3, "percent_of_heat": 2.9}], "heat_capacity_weighted_anharmonic_linewidth_percent_of_frequency": 2.8, "cubic_forces_at_classical_thermal_displacements_percent_of_harmonic": 16, "four_phonon_percent_of_heat_carrying_phonons_scattering": 11, "tunnelling_percent_of_conductivity": 10}, "structure": {"cell": {"a": 4.894, "c": 9.579}, "sites": [["Ba", "2b", 0, 0, 0], ["Ga", "2c", "1/3", "2/3", 0.25], ["B", "2d", "2/3", "1/3", 0.25], ["O", "6h", 0.3753, 0.0652, 0.25], ["F", "4f", "1/3", "2/3", 0.0457]], "relaxed_in": "r²SCAN", "starting_structure": "a measured one from the Crystallography Open Database"}, "ground_state": {"method": "r²SCAN", "program": "dft", "energy_above_hull_meV_per_atom": 0, "magnetic_order": "none"}, "notes_on_the_results": {"notes": ["The conductivity would be 13% higher without four-phonon scattering, and unchanged in the relaxation-time approximation.", "Our own correction for the longest sound waves, which phono3py's mesh samples poorly, gives 14% of the conductivity.", "Tunnelling isn't calculated again for the mean values without four-phonon scattering, with one isotope of each element and in grains, but is held at 0.23 W/(m K).", "By the fitted force constants, the lowest optical mode at Γ is 76 cm⁻¹, moving the atoms mostly perpendicular to c, with 93% of its kinetic energy on Ba; and the lowest mode of the waves that double the cell, at A, is 48 cm⁻¹, moving the atoms mostly perpendicular to c, with 54% of its kinetic energy on Ba, 19% on Ga, 13% on O and 11% on F.", "A separate calculation of its harmonic spectrum, by frozen waves, found no imaginary mode at its own wavevectors."]}, "run_times": {"this_property": ["Drawing of randomly displaced supercells: 2 s on 4 vCPUs (Intel Xeon).", "r²SCAN single point, 72 runs: from 8 s (64 atoms, 6 k-points) to 22 s (80 atoms, 6 k-points) on 16 vCPUs, summing to 14 min.", "r²SCAN single point, 16 runs (48 atoms): from 16 s (6 k-points) to 28 s (2×2×2 k-mesh) on 4 vCPUs (AMD EPYC), summing to 5.6 min.", "r²SCAN DFPT permittivity and Born charges with their ground state (16 atoms, 75 k-points, further k-points of its own for the field's response): 8 s on 16 vCPUs (AMD EPYC).", "phono3py and FourPhonon, phonon Boltzmann transport with three-phonon scattering and randomly sampled four-phonon processes, after a fit of force constants to given forces (16 atoms, 405 three-phonon q-points): 3.6 min on 16 vCPUs (Intel Xeon).", "Together these used 5.0 vCPU-hours."]}}